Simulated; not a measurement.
{"formula": "Mn2O(PO4)", "space_group": "C2/c", "property": "altermagnetism and spin splitting", "method": {"name": "r²SCAN+U (U = 1.7 eV on Mn)", "program": "dft", "known_error": "Its classing of a given order agreed with a second analysis for all 137 antiferromagnets in our tests, so it is as sure as the calculated order and structure."}, "notes": ["The remaining notes are on the crystal's structure and ground state.", "In our tests on oxides, the gap in r²SCAN with a U missed measured ones by 0.5 eV on average, and was about as often too wide as too narrow.", "r²SCAN+U can choose the wrong magnetic order, or give one to a crystal that really has none."], "values": {"is_altermagnet": false, "largest_spin_moment_within_a_sphere_μB": 4.13, "best_other_order_less_best_altermagnet_meV_per_magnetic_atom": -14}, "structure": {"cell": {"a": 13.101, "b": 6.63, "c": 9.741, "beta": 121.43}, "sites": [["Mn", "8f", 0.0407, 0.2468, 0.481], ["Mn", "8f", 0.1341, 0.1042, 0.8323], ["P", "8f", 0.1816, 0.4157, 0.3109], ["O", "8f", 0.0141, 0.0931, 0.8842], ["O", "8f", 0.0817, 0.4868, 0.1456], ["O", "8f", 0.1348, 0.2277, 0.3541], ["O", "8f", 0.2068, 0.1401, 0.6967], ["O", "8f", 0.2138, 0.4186, 0.9377]], "relaxed_in": "r²SCAN+U (U = 1.7 eV on Mn)", "starting_structure": "a calculated one from the Materials Project"}, "ground_state": {"method": "r²SCAN+U", "program": "dft", "energy_above_hull_meV_per_atom": 5, "magnetic_order": "antiferromagnetic"}, "notes_on_the_results": {"notes": ["In the calculated order, spins are parallel out to 3.56 Å, and opposed in all of the Mn1–Mn1 pairs at 3.60 Å and in half of the Mn2–Mn2 pairs at 3.64 Å. An element's sites are numbered as they come in the structure. The real crystal's pattern can be another.", "It isn't an altermagnet, since a translation takes one spin's atoms to the other's, which makes the two spins' bands the same at every k-point. Of the orders that were searched, the best altermagnet lies 14 meV per Mn higher. That compares the best order of each sort on the structure and k-points of the search's rougher runs, and so leaves out what each gains by relaxing."]}}